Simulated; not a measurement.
{"formula": "BaAg2GeSe3S", "space_group": "P1", "property": "Pockels effect", "method": {"name": "r²SCAN perturbation theory for χ⁽²⁾, the Raman tensors and the Born charges, and r²SCAN+rVV10 finite displacements for the vibrations at Γ, in a clamped cell at 0 K and at low optical frequency", "program": "The DFT code, with our own scripts for combining those by Veithen, Gonze and Ghosez's formula", "known_error": "The error of these figures isn't known, since our tests against measurement counted no such run."}, "notes": ["The remaining notes are on the crystal's structure and ground state.", "r²SCAN+rVV10 puts Cu's and Ag's filled d levels too high, so such a compound's gap is typically 0.6 to 1.1 eV too narrow, and can close."], "caution": "Some of these results are doubtful; see the notes after them.", "structure": {"cell": {"a": 6.412, "b": 6.456, "c": 6.472, "alpha": 112.32, "beta": 114.46, "gamma": 101.35}, "sites": [["Ag", "1a", 0, 0, 0], ["Ag", "1a", 0.3587, 0.3601, 0.9683], ["Ba", "1a", 0.1812, 0.6716, 0.4926], ["Ge", "1a", 0.6652, 0.178, 0.4909], ["Se", "1a", 0.0225, 0.5324, 0.8766], ["Se", "1a", 0.6435, 0.1465, 0.1062], ["Se", "1a", 0.7098, 0.8253, 0.4944], ["S", "1a", 0.3199, 0.1973, 0.4829]], "relaxed_in": "r²SCAN+rVV10", "starting_structure": "a calculated one from the Open Quantum Materials Database"}, "values": {"largest_r_pm_per_V": null, "largest_n3r_pm_per_V": null, "largest_n3r_over_the_permittivity_along_the_field_pm_per_V": null}, "ground_state": {"method": "r²SCAN+rVV10", "program": "dft", "energy_above_hull_meV_per_atom": 3, "magnetic_order": "none"}, "notes_on_the_results": {"notes": ["This run failed a check, so its figures are only in these notes, as calculated, and aren't given as values. In r²SCAN+rVV10 the least direct gap is only 0.57 eV, under our limit of 0.7 eV, below which a response of third order depends strongly on the gap, and may not be converged.", "The electrons' response keeps r²SCAN's own gap, which is about 0.6 eV on its k-mesh, though a mesh can miss the band edges. The cell is clamped, as above its acoustic resonances, so the part that a piezoelectric strain adds is left out.", "r in pm/V, with its electrons' and its ions' parts in brackets, and x along a and y in the plane of a and b: r₄₃ = −4.18 (−0.96, −3.22), r₁₁ = +4.02 (+2.18, +1.84), r₂₂ = +3.58 (+2.14, +1.45), r₅₃ = −3.03 (−0.89, −2.14), r₃₂ = −2.21 (−0.82, −1.39), r₂₁ = −2.16 (−0.78, −1.39), and the other independent entries are smaller.", "The largest coefficient for any polarisation of the light and direction of the field is 5.91 pm/V, for light polarised at θ = 40° from z and φ = 61° from x, and a field at θ = 17° from z and φ = 81° from x. The clamped permittivity along that field is 13.6.", "Of that coefficient, taken as positive, the electrons give +1.35 pm/V and the ions +4.55. The ions' largest parts come from the vibrations at 53 cm⁻¹ (+1.37 pm/V, with its kinetic energy 73% on Ag and 15% on Se) and 48 cm⁻¹ (+1.11 pm/V, with 59% on Ag, 22% on Ba and 13% on Se).", "The electrons' refractive index n at low frequency is 2.480 for light polarised at θ = 87° from z and φ = −133° from x; 2.629 at θ = 51° from z and φ = 134° from x; 2.721 at θ = 39° from z and φ = −39° from x (x lies along a, and z is normal to a and b). A field E changes the refractive index n by −n³rE/2.", "The product n³r reaches 105 pm/V, for about the same light and field as r.", "The ratio of n³r to the clamped permittivity along the field reaches 7.98 pm/V, for light polarised at θ = 37° from z and φ = 69° from x, and a field at θ = 24° from z and φ = 29° from x. There n is 2.608, the clamped permittivity is 12.5, and r is 5.63 pm/V, of which the electrons give +1.36 pm/V and the ions +4.27. The ions' largest parts come from the vibrations at 53 cm⁻¹ (+1.34 pm/V, with its kinetic energy 73% on Ag and 15% on Se) and 48 cm⁻¹ (+1.24 pm/V, with 59% on Ag, 22% on Ba and 13% on Se)."]}, "run_times": {"this_property": ["r²SCAN DFPT Raman tensors and χ⁽²⁾ with their ground state (8 atoms, 4×4×4 k-mesh, 7×7×7 k-mesh for the density and further k-points of its own for the field's response): 28 min on 16 vCPUs (Intel Xeon).", "r²SCAN+rVV10 finite-difference Γ-point phonons with their ground state (8 atoms, 6×6×6 k-mesh): 5.7 min on 16 vCPUs (AMD EPYC).", "r²SCAN DFPT permittivity and Born charges with their ground state (8 atoms, 6×6×6 k-mesh, further k-points of its own for the field's response): 3.8 min on 16 vCPUs (AMD EPYC).", "Together these used 9.9 vCPU-hours."]}}